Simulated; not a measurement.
{"film": "amorphous InGaZnO₄ (cooled at 3 K/ps)", "defect": "an oxygen vacancy", "method": "Plane-wave PAW DFT in VASP 6.6.1, with the potentials In_d, Ga_d_GW, Zn, O and H, at 450 eV, in a periodic amorphous cell of about 72 metal atoms, made self-consistent at the one k-point (¼, ¼, ¼). Each run begins with a rough one in PBEsol, which in a charged cell gives a BRMIX warning, as it starts from neutral atoms. Every run is a single point at a structure that r²SCAN relaxed in our DFT code, in a cell that a learned potential had quenched. A defect's structure is a minimum from a search about one site. It needn't be the lowest there, nor its charge the stable one. The cell has one defect for about 100 O, and a uniform background cancels any charge. Its O are matched to the perfect film's by the least movement, which also names any vacant site, and a distance from the defect is from the nearest of that site and its H. r²SCAN and LAK are meta-GGAs, and HSE06 is a screened hybrid. A hyperfine coupling, as ESR or ENDOR sees it, is between the cell's one unpaired electron and a nucleus, with the atoms at rest, scalar relativity and no spin–orbit coupling. It has an isotropic (Fermi contact) part and a dipolar one, and its principal values include both. The core's polarisation is included for O, and left out for the metals. The nuclear g-factors are 5.586 for ¹H, −0.758 for ¹⁷O, 1.231 for ¹¹⁵In, 1.344 for ⁶⁹Ga and 0.350 for ⁶⁷Zn, from PySCF's table. An atom's spin is that within its own sphere, so the atoms' spins add up to less than one, and H's small sphere holds only about 37% of a neutral H atom's. The spread is the share of the atoms over which the spin lies, by the participation ratio of their spins' sizes. The pattern's standard deviation is that in field of all the ESR lines together, resolved splittings included, from the couplings of all the cell's In, Ga and H, taken as those isotopes, over all directions, at a g of 2 and in a much greater field. It isn't one line's width, and where one nucleus gives most of it, ESR may see separate lines. In, Ga and Zn count as bonded to O within 2.65, 2.35 and 2.5 Å, and to H within 2.45, 2.2 and 2.25, and H to O within 1.3.", "film's_making": "The film is modelled by 8 cubic, periodic and stoichiometric cells of 168 atoms, with no surface and no hydrogen of their own. A learned potential cooled each from a melt, at 3 K/ps from 1,900 to 700 K, at no pressure. r²SCAN relaxed the cells to zero pressure, though a cube keeps a shear stress of about 1 GPa, and aged them: it put a vacancy (neutral, and +2) or a proton at each O, or a hydride beside each metal atom, relaxed, undid that and relaxed again, and kept any form that was over 0.04 eV lower with no O–O or metal–metal bond. A wider search can still find lower ones. A sputtered or ALD film isn't made so, and its structure may differ.", "known_errors": "Such a form is almost never the stable one, and many sites have none. Of about 2,100, 99% lay over the mean of the two neighbouring charges in HSE06, and a neutral H atom by 1.7 to 3.2 eV. In eight small radicals in r²SCAN, each element's largest principal values were on average within 3% of those of PySCF with all electrons. In another, whose spin lies in a p orbital of O, r²SCAN's isotropic part there was 50% too large, and HSE06's 4%. At a Zn with spin in its d shell, the core's term that is left out can exceed the isotropic coupling. In six defects' cells in r²SCAN, four k-points moved the largest isotropic coupling by at most 3%, though in three the gap closed, so a larger cell, which wasn't tried, might not hold the electron so. LAK's and HSE06's values are at r²SCAN's structure, and would differ at their own. No second code has repeated a film.", "lab_check": "Against the largest principal values at ten nuclei, of interstitial Zn in ZnSe, H in CaF₂, muonium in MgO and the radicals ZnH, GaO and InO, HSE06's median miss was 5%, with eight within 30%, which passes our bars of 15% and three quarters. r²SCAN's was 5%, and LAK's 6%. But the only Ga and In among them, in GaO and InO, were 46 and 68% too small in HSE06, 30 and 44% in r²SCAN, and 10 and 12% in LAK. We found no measured coupling of a vacancy, or in a film.", "series": "Hyperfine couplings: oxygen vacancies in amorphous InGaZnO₄ (cooled at 3 K/ps)", "cell": {"name": "cell 7, site 81", "atoms_with_no_defect": "In24 Ga24 Zn24 O96", "side_Å": 12.9, "film's_density_g/cm³": 5.88}, "charge": "+1", "metals_about_the_vacant_site_in_the_perfect_film": "InGaZn2", "atoms_within_4_Å_of_the_defect_or_described_below,_by_their_numbers_in_this_cell,_xyz_in_Å": "the vacant site: 0.00 0.00 0.00; Zn 69: -1.30 0.49 1.25; Ga 29: -1.40 0.03 -1.49; O 160: -0.73 -1.28 1.78; In 21: 1.21 -1.84 1.24; O 90: -0.95 2.44 0.29; Zn 59: 0.90 2.71 -0.21; O 164: 0.69 -2.75 -0.55; O 139: -0.27 -0.07 -2.95; O 116: 2.02 2.06 1.31; O 134: 2.94 -0.82 1.29; O 156: 1.54 2.22 -1.91; O 109: -2.80 -1.14 -1.67; O 155: -3.34 0.28 1.10; O 105: -1.40 1.79 2.75; O 77: -2.80 1.48 -1.67; Ga 26: 1.02 1.21 -3.36; Ga 27: 3.12 0.79 2.01; Zn 58: -2.23 -2.51 1.87; Ga 41: -2.55 2.94 -0.54; In 15: -0.85 -1.20 -4.70; In 6: -3.76 1.56 -3.58", "about_this_form": ["A wider search in r²SCAN has since found a lower form at this site and charge."], "electrons": "one more than O²⁻, OH⁻, H⁻ and H₂ need", "spin's_spread": {"r²SCAN": 0.031, "LAK": 0.032, "HSE06": 0.027}, "atom_with_the_most_spin_in_its_sphere": {"r²SCAN": "Ga 29", "LAK": "Ga 29", "HSE06": "Ga 29"}, "nuclei,_which_are_any_H_and_the_atoms_with_the_most_spin_or_contact_density": [{"nucleus": "⁶⁹Ga of atom 29", "neighbours": "O at 1.84, 1.84 and 2.02 Å; nearest metal Zn at 2.78 Å", "from_the_defect_Å": 2.04, "in_the_perfect_film": "O at 1.85, 1.86, 1.87 and 1.95 Å; nearest metal In at 3.17 Å", "moved_from_there_Å": 1.32, "spin_in_s,_p_and_d": {"r²SCAN": "0.155 0.121 0.002", "LAK": "0.160 0.120 0.000", "HSE06": "0.164 0.126 0.005"}, "isotropic_coupling_MHz": {"r²SCAN": 3026, "LAK": 3176, "HSE06": 3172}, "principal_values_MHz": {"r²SCAN": [2951, 2954, 3173], "LAK": [3097, 3099, 3333], "HSE06": [3093, 3095, 3327]}}, {"nucleus": "¹⁷O of atom 90", "neighbours_(and_how_many_O_each_metal_has)": "Ga at 1.87 Å (4 O), Zn at 1.93 Å (4 O), Zn at 2.06 Å (4 O), Zn at 2.20 Å (4 O)", "from_the_defect_Å": 2.64, "in_the_perfect_film": "Ga at 1.82 Å (4 O), Zn at 1.90 Å (4 O), Zn at 1.94 Å (4 O)", "moved_from_there_Å": 0.44, "spin_in_s,_p_and_d": {"r²SCAN": "0.007 0.055 0.000", "LAK": "0.007 0.056 0.000", "HSE06": "0.007 0.052 0.000"}, "isotropic_coupling_MHz": {"r²SCAN": -59.4, "LAK": -62.1, "HSE06": -59.9}, "principal_values_MHz": {"r²SCAN": [-48.6, -48.7, -81.0], "LAK": [-51.6, -52.0, -82.5], "HSE06": [-49.2, -49.4, -80.9]}}, {"nucleus": "¹⁷O of atom 160", "neighbours_(and_how_many_O_each_metal_has)": "Zn at 1.93 Å (4 O), Zn at 1.95 Å (4 O), In at 2.09 Å (4 O)", "from_the_defect_Å": 2.31, "in_the_perfect_film": "Zn at 1.90 Å (4 O), Zn at 1.96 Å (4 O), In at 2.09 Å (5 O)", "moved_from_there_Å": 0.46, "spin_in_s,_p_and_d": {"r²SCAN": "0.004 0.057 0.000", "LAK": "0.004 0.059 0.000", "HSE06": "0.004 0.052 0.000"}, "isotropic_coupling_MHz": {"r²SCAN": -35.8, "LAK": -37.9, "HSE06": -33.1}, "principal_values_MHz": {"r²SCAN": [-24.6, -24.8, -58.0], "LAK": [-27.4, -27.5, -58.7], "HSE06": [-22.8, -23.1, -53.5]}}, {"nucleus": "⁶⁷Zn of atom 69", "neighbours": "O at 1.93, 1.98, 2.05 and 2.20 Å; nearest metal Ga at 2.78 Å", "from_the_defect_Å": 1.87, "in_the_perfect_film": "O at 1.96, 1.96, 1.99 and 2.01 Å; nearest metal Zn at 2.76 Å", "moved_from_there_Å": 0.38, "spin_in_s,_p_and_d": {"r²SCAN": "0.008 0.013 0.023", "LAK": "0.007 0.013 0.022", "HSE06": "0.010 0.015 0.020"}, "isotropic_coupling_MHz": {"r²SCAN": 33.1, "LAK": 29.3, "HSE06": 40.8}, "principal_values_MHz": {"r²SCAN": [25.2, 31.3, 42.8], "LAK": [21.3, 27.1, 39.4], "HSE06": [33.3, 38.3, 50.7]}}, {"nucleus": "¹¹⁵In of atom 15", "neighbours": "O at 2.04, 2.08, 2.17, 2.17 and 2.32 Å; nearest metal In at 3.15 Å", "from_the_defect_Å": 4.93, "in_the_perfect_film": "O at 2.04, 2.06, 2.13, 2.20 and 2.31 Å; nearest metal In at 3.14 Å", "moved_from_there_Å": 0.05, "spin_in_s,_p_and_d": {"r²SCAN": "0.004 0.003 0.001", "LAK": "0.004 0.003 0.001", "HSE06": "0.004 0.003 0.001"}, "isotropic_coupling_MHz": {"r²SCAN": 131, "LAK": 109, "HSE06": 109}, "principal_values_MHz": {"r²SCAN": [127, 127, 138], "LAK": [105, 105, 117], "HSE06": [106, 106, 117]}}, {"nucleus": "¹¹⁵In of atom 6", "neighbours": "O at 2.11, 2.14, 2.14, 2.20 and 2.22 Å; nearest metal Zn at 2.99 Å", "from_the_defect_Å": 5.42, "in_the_perfect_film": "O at 2.05, 2.13, 2.16, 2.22 and 2.22 Å; nearest metal Zn at 2.99 Å", "moved_from_there_Å": 0.05, "spin_in_s,_p_and_d": {"r²SCAN": "0.003 0.001 0.001", "LAK": "0.003 0.001 0.001", "HSE06": "0.003 0.001 0.001"}, "isotropic_coupling_MHz": {"r²SCAN": 101, "LAK": 82, "HSE06": 90}, "principal_values_MHz": {"r²SCAN": [99, 99, 105], "LAK": [80, 80, 86], "HSE06": [88, 88, 94]}}], "ESR_pattern's_standard_deviation_mT": {"whole": {"r²SCAN": 122.2, "LAK": 127.7, "HSE06": 127.6}, "without_the_nucleus_that_adds_most": {"r²SCAN": 17.3, "LAK": 14.3, "HSE06": 14.8}}, "run_times": ["r²SCAN single point with spin, and hyperfine couplings, in VASP (167 atoms): 1,311 s on 16 vCPUs (Intel Xeon).", "LAK single point with spin, and hyperfine couplings, in VASP (167 atoms): 2,231 s on 16 vCPUs (AMD EPYC).", "HSE06 single point with spin, and hyperfine couplings, in VASP (167 atoms): 4,850 s on 32 vCPUs (Intel Xeon)."]}